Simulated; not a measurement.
{"formula": "BaAu2SnS4", "space_group": "C222_1", "property": "Seebeck coefficient against doping and temperature", "of": {"carriers": "holes"}, "method": {"name": "Boltzmann equation at a constant relaxation time, on r²SCAN's bands with spin–orbit coupling and without rVV10", "program": "The DFT code and BoltzTraP2 26.3.1", "known_error": "In our tests on 18 doped crystals with gaps under 1 eV in r²SCAN, it missed 76 measured coefficients by 24 μV/K in the median, and nine in ten by under 100. Our checks add no k-points between the lines that a note describes, so a value can occasionally be off by several times what they show, above all where many bands cross near an edge, as in a supercell."}, "notes": ["Each mass is that of one parabolic band with as many holes and the same conductivity or Seebeck coefficient. Those are of the holes alone, and count the undoped crystal's own among them.", "The values without an axis are for grains of all orientations side by side.", "While one sign of carrier conducts, the coefficient depends on how the relaxation time changes with energy, and not on its length. The second set of values has scattering in proportion to the density of states, which in doped crystals missed measurements by more, nearly always falling short, and sometimes had the wrong sign.", "The highest power factor is sought among the dopings of 10¹⁷ to 10²¹ per cm³ that give the coefficient the carriers' own sign, and leave the Fermi level within 0.5 eV of the gap.", "Doping only moves the Fermi level in the static crystal's bands, which is crude at 10²¹ per cm³. Phonon drag and polarons are left out, and whether the crystal can be so doped or so heated isn't calculated."], "caution": "Some of these results are doubtful; see the notes after them.", "structure": {"cell": {"a": 6.709, "b": 10.991, "c": 10.955}, "sites": [["Ba", "4b", 0, 0.2201, 0.25], ["Au", "8c", 0.003, 0.0932, 0.5971], ["Sn", "4a", 0.499, 0, 0], ["S", "8c", 0.2152, 0.3222, 0.0055], ["S", "8c", 0.2137, 0.4885, 0.3202]], "relaxed_in": "r²SCAN+rVV10", "starting_structure": "a calculated one from the Open Quantum Materials Database"}, "values": {"net_doping_per_cm3": [1e+18, 1e+19, 1e+20, 1e+21], "seebeck_coefficient_microvolt_per_K": {"300 K": [417, 225, 76, 18], "600 K": [509, 314, 138, 33], "900 K": [538, 368, 183, 49]}, "seebeck_coefficient_with_scattering_by_density_of_states_microvolt_per_K": {"300 K": [369, 179, 41, -11], "600 K": [453, 258, 86, -17], "900 K": [466, 306, 122, -14]}, "seebeck_coefficient_by_axis_microvolt_per_K": {"a": {"300 K": [422, 230, 82, 22], "600 K": [518, 322, 146, 41], "900 K": [520, 378, 193, 56]}, "b": {"300 K": [416, 224, 76, 16], "600 K": [508, 312, 136, 29], "900 K": [542, 365, 180, 43]}, "c": {"300 K": [416, 224, 75, 17], "600 K": [507, 311, 136, 32], "900 K": [543, 366, 181, 50]}}, "conductivity_over_relaxation_time_1e18_per_ohm_m_s": {"300 K": [0.052, 0.51, 4.6, 26], "600 K": [0.047, 0.47, 4.3, 24], "900 K": [0.043, 0.41, 3.8, 22]}, "conductivity_over_relaxation_time_by_axis_1e18_per_ohm_m_s": {"a": {"300 K": [0.027, 0.27, 2.6, 17], "600 K": [0.026, 0.26, 2.4, 16], "900 K": [0.025, 0.24, 2.3, 15]}, "b": {"300 K": [0.05, 0.49, 4.3, 22], "600 K": [0.044, 0.44, 4.0, 21], "900 K": [0.04, 0.39, 3.6, 19]}, "c": {"300 K": [0.079, 0.78, 6.8, 38], "600 K": [0.071, 0.7, 6.3, 35], "900 K": [0.064, 0.62, 5.7, 32]}}, "undoped_seebeck_coefficient_microvolt_per_K": {"600 K": -101, "900 K": -36}, "undoped_seebeck_coefficient_with_scattering_by_density_of_states_microvolt_per_K": {"600 K": -301, "900 K": -170}, "undoped_seebeck_coefficient_by_axis_microvolt_per_K": {"a": {"600 K": -461, "900 K": -287}, "b": {"600 K": 33, "900 K": 67}, "c": {"600 K": 80, "900 K": 81}}, "undoped_conductivity_over_relaxation_time_1e18_per_ohm_m_s": {"600 K": 0.00031, "900 K": 0.011}, "undoped_conductivity_over_relaxation_time_by_axis_1e18_per_ohm_m_s": {"a": {"600 K": 0.00029, "900 K": 0.011}, "b": {"600 K": 0.00026, "900 K": 0.0093}, "c": {"600 K": 0.00039, "900 K": 0.014}}, "undoped_carriers_of_each_sign_per_cm3": {"600 K": 2900000000000000.0, "900 K": 1.3e+17}, "fermi_level_below_the_valence_band_top_eV": {"300 K": [-0.06, 0.01, 0.13, 0.46], "600 K": [-0.18, -0.06, 0.11, 0.45], "900 K": [-0.32, -0.14, 0.07, 0.42]}, "conductivity_mass_in_electron_masses": {"300 K": [0.54, 0.55, 0.62, 1.1], "600 K": [0.6, 0.61, 0.66, 1.2], "900 K": [0.68, 0.68, 0.74, 1.3]}, "seebeck_mass_in_electron_masses": {"300 K": [0.55, 0.55, 0.57, 0.59], "600 K": [0.57, 0.57, 0.58, 0.56], "900 K": [0.58, 0.58, 0.59, 0.55]}, "highest_power_factor_over_relaxation_time_1e10_W_per_m_K2_s": {"300 K": 3.1, "600 K": 8.1, "900 K": 13}, "doping_at_that_power_factor_per_cm3": {"300 K": 3e+19, "600 K": 9e+19, "900 K": 2e+20}, "seebeck_coefficient_at_that_power_factor_microvolt_per_K": {"300 K": 138, "600 K": 143, "900 K": 153}, "gap_of_these_bands_eV": 0.94}, "ground_state": {"method": "r²SCAN+rVV10", "program": "dft", "energy_above_hull_meV_per_atom": 0, "magnetic_order": "none"}, "notes_on_the_results": {"notes": ["The undoped crystal's own electrons and holes change the coefficient by 10 μV/K or more up to 10¹⁸ per cm³ at 900 K, and the second set's often at heavier doping and lower temperature too. Those values hang on the gap, and on giving electrons and holes the same relaxation time. r²SCAN usually makes a gap too narrow. HSE06 gives these bands a gap of 1.40 eV.", "The bands have a gap of 0.94 eV, against a gap of 1.02 eV without spin–orbit coupling.", "Within 0.3 eV of their top, the valence bands have maxima at the zone-boundary point k = (0, 1, 0) (one valley). Here k is in the reciprocal axes of the conventional cell. Valleys with a barrier of under 15 meV between them count as one. Where two bands cross, the interpolation can make the crossing look like a valley.", "The sums count the calculated bands' states within 1.2 eV of the band edges, with BoltzTraP2's limit on the Fermi function's argument (fd._FD_XMAX) set to 60. For the second set, our script finds the mean squared velocity at each energy in bins of 0.005 meV, on up to eight randomly shifted k-meshes.", "BoltzTraP2 interpolated the bands from 325 k-points that symmetry leaves distinct, and misses further points near the edges by about 1 meV. The crystal's lattice planes lie up to 11.0 Å apart, so each k-point near a band edge was put on a line of 12 across the zone, at right angles to those planes. As a check, the sums were repeated with lines of half as many, and with a Fourier series that is smoother from one line to the next, each time with other random shifts. That changes the given tables of Seebeck coefficients and conductivities by 2% or less, with a coefficient's size taken as at least 86 μV/K and at most 500.", "The undoped values hang on the gap, and the coefficient above all on the assumption that electrons and holes have the same relaxation time. At 600 K they hold only for a perfect crystal, since a real one's defects can outnumber so few carriers. At 300 K so few carriers cross the gap that they aren't given.", "The remaining notes are on the crystal's structure and ground state.", "At its size, the gap in r²SCAN+rVV10 is typically 20 to 40% too narrow, by our tests, and can be under half the real one."]}, "run_times": {"this_property": ["r²SCAN single point, 2 runs (16 atoms): 16 s (32 k-points) and 35 s (108 k-points) on 4 vCPUs (AMD EPYC).", "r²SCAN single point with band energies (16 atoms, 32 k-points, bands at 54 k-points): 18 s on 16 vCPUs (AMD EPYC).", "r²SCAN single point with band energies (16 atoms, 32 k-points, bands at 8 k-points): 47 s on 4 vCPUs (Intel Xeon).", "r²SCAN+SOC single point with band energies, 4 runs (16 atoms, 32 k-points): from 37 s (bands at 26 k-points) to 12 min (bands at 212 k-points) on 16 vCPUs, summing to 16 min.", "BoltzTraP2, band interpolation and Boltzmann transport, 3 runs (16 atoms, 10 bands): from 11 s (255 irreducible k-points) to 14 s (325 irreducible k-points) on 4 vCPUs (AMD EPYC), summing to 37 s.", "BoltzTraP2, band interpolation and search for valleys (16 atoms, 10 bands, 119 irreducible k-points): 3 s on 4 vCPUs (Intel Xeon).", "Together these used 4.5 vCPU-hours."]}}